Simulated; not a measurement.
{"formula": "Y3Sc", "space_group": "Pmm2", "property": "orbital make-up of the electronic states", "method": {"name": "r²SCAN, with Löwdin's projections of the states", "program": "our DFT code", "known_error": "In our tests on 61 crystals, our DFT code and VASP agreed within 0.05 eV on a centre and 1 point on a share nine times in ten, but another choice of orbitals often changes a share by 10 to 60% of itself, and typically moves a centre by 0.1 eV, or by 0.3 for an early metal's d and 0.7 for a metal's p."}, "notes": ["Our DFT code projects the states on free atoms' orbitals, made orthogonal by Löwdin's method, and our own script averages over energy, so counts and shares are approximate.", "A shell's centre is the mean energy of the middle 80% of its filled states, over all its element's atoms, and its marks are the means around their 10% and 90% points. Its count includes its share of the bonds, so a formally empty shell has one too.", "Energies are from the Fermi level, and states are counted down to −17 eV. A shell may have gaps between its marks, so its centre is a mean and needn't be a level. Weight in a distant band can pull a mark far out, and the centre too.", "Densities of states are of both spins, and are converged to about 5%, except beside narrow peaks and in dips. Those at the Fermi level are averaged over about 0.1 eV, so beside a steep edge they take in its tail.", "The rest of the states lies in shells that aren't named, such as most elements' outer s, or in no orbital, as between the atoms. Most metals' empty p shells aren't projected on, so their neighbours' counts and shares take in part of that weight.", "The d shells of Y and Sc are wide enough to take in part of the neighbours' states, so their weight in the filled states and at the Fermi level can be too high.", "The remaining notes are on the crystal's structure and ground state.", "r²SCAN can give a metal moments that are too large, or that the real one lacks, and can choose the wrong order."], "caution": "The crystal's structure or ground state is in some doubt; see the notes after the results.", "values": {"filled_shells": {"Y 4d": {"electrons_per_atom": 2.1, "centre_eV": -1.01, "lower_mark_eV": -2.1, "upper_mark_eV": -0.3}, "Sc 3d": {"electrons_per_atom": 1.7, "centre_eV": -0.83, "lower_mark_eV": -1.9, "upper_mark_eV": -0.2}}, "states_at_the_fermi_level_per_eV_per_atom": 0.89, "mean_states_per_eV_per_atom_in_ranges_from_the_fermi_level": {"−1.5 to 0 eV": 1.22, "−0.3 to 0 eV": 0.91, "0 to 0.3 eV": 0.86, "0 to 1.5 eV": 1.61}, "shares_at_the_fermi_level_percent": {"Y 4d": 66, "Sc 3d": 22, "the rest": 12}, "states_at_the_fermi_level_per_eV_per_atom_of_its_element": {"Y 4d": 0.78, "Sc 3d": 0.78}}, "structure": {"cell": {"a": 3.564, "b": 5.735, "c": 6.161}, "sites": [["Y", "1a", 0, 0, 0], ["Y", "1b", 0, 0.5, 0.3399], ["Y", "1c", 0.5, 0, 0.5104], ["Sc", "1d", 0.5, 0.5, 0.8369]], "relaxed_in": "r²SCAN", "starting_structure": "a calculated one from the Alexandria database"}, "ground_state": {"method": "r²SCAN", "program": "our DFT code", "energy_above_hull_meV_per_atom": 35, "magnetic_order": "ferromagnetic"}, "notes_on_the_results": {"notes": ["Within 1.5 eV of the Fermi level the density of states, per eV and atom and averaged over about 0.1 eV, is highest (2.31) at +1.35 eV. Within 1.5 eV of the Fermi level it is lowest (0.83) at +0.10 eV.", "The remaining notes are on the crystal's structure and ground state.", "Another structure of this formula, one built by analogy with a form of Ho₃Sc, in space group P6_3/mmc, lies 12 meV per atom below the crystal."]}, "run_times": {"this_property": ["Our DFT code, r²SCAN single point with density of states (4 atoms, 360 k-points, 2,376-point k-mesh for the density of states, spin-polarised): 40 s on 16 vCPUs (AMD EPYC)."]}}